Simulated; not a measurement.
{"what": "The passage of one Rh atom through monolayer 1H-WS₂ with two neighbouring empty S columns.", "series": ["Metals through monolayer 1H-WS₂ with two neighbouring empty S columns (the metal changes)", "Rh through openings in monolayer 1H-WS₂ (the opening changes)"], "method": "Plane-wave PAW DFT in our DFT code, with a smooth cutoff about 450 eV, Gaussian smearing of 0.01 eV, a dipole correction and a search for lower electronic states at each minimum and top. Structures, and every value that names no other method, are from r²SCAN+rVV10 on Γ alone, at its own lattice constant. The values of HSE06+rVV10, rev-vdW-DF2, RPBE are single points at those structures, and not their own minima or saddles. HSE06's rVV10 has our DFT code's own fitted damping. RPBE has no dispersion. Each value under energies includes the change that r²SCAN+rVV10 gave on a Γ-centred 3×3 k-mesh. The periodic cell is neutral, with one guest, and the sheet free-standing, with no substrate, metal film or field. Energies are static, with no zero-point or thermal terms, and with collinear spin and no spin–orbit coupling.", "search": "The learned potential PET-MAD-S 1.6 proposed the structures: it dropped the atom on up to ten spots of each face (or of one, where they're alike) and put it at 16 random places in the sheet, all within 3.0 Å of the defect's middle, and relaxed 14 ways through, of which 1 had its minima relaxed in DFT. The minima and tops given here were then relaxed in r²SCAN+rVV10, with every atom free and the cell fixed, the tops by a climbing elastic band. The atom was also dropped into the widest channel in r²SCAN+rVV10 itself. The path is the lowest over all those hops, which may be joined through copies by symmetry. Hops that looked far lower than the highest weren't climbed. No path was tried on which the atom stays behind in place of one of the sheet's, so a lower route may exist.", "lab_check": "The barriers are unchecked, as we found no measured one for a metal's passage through a known opening. Against related measurements, mostly on supported sheets or bulk crystals, r²SCAN+rVV10 missed two of our marks. Taking a top under the free atom's energy plus 0.3 eV as passable, it gave 4 of 5 reported outcomes (3 of them inferred with DFT's help), but not the only one that was blocked, Au at bilayer silica. For K on graphene it gave a binding 46% (0.46 eV) stronger, and a height just over 7% lower, than those on graphite, against marks of 25% and 7%. It met our marks on 6 bond lengths in graphene's holes (1.2% off on average; 4 are EXAFS fits of N-doped carbon powders) and on adatoms' sites and magnetism (5 of 6 right, but not Co's site).", "known_errors": "The search can miss a lower path or minimum. A second one, with other random starts and twice the effort, moved 5 of 58 random cases' barriers by over 0.1 eV: one down by 0.4 eV (53%), and four up by 8 to 14%. Another learned potential led DFT to a barrier over 0.1 eV lower in 2 of 27 (by 4 to 5%), and to such a deeper minimum in 1 of 28 (by 7% of its binding). Cells about twice as large moved 10 barriers by 0.05 eV on average (1.5% of their mean, but 45% of the smallest), and their binding energies by up to 7%, though the cases that depend most on the k-mesh weren't among them. In 4 cases VASP, on the same structures, differed by up to 0.02 eV in the barrier (at most 8%) and up to 0.13 eV in the binding energy (29% of that one).", "definitions": "A minimum counts if the guest has pulled none of the sheet's atoms from its place and lies within 3.8 Å of the defect's axis, or else only where no other was found. A landing is the lowest such one that an atom dropped from that side relaxed into, which can lie within the sheet, or at which the proposed paths stopped at over 2.1 Å from the middle on that side, if the way from there has the same top. A barrier is the path's top over that landing, so it leaves out the energy to get away again afterwards. The binding energy is the free atom's and the empty sheet's, less that of the deepest minimum that counts, which needn't lie on the path. A height is over the sheet's middle plane, as that lies about the atom. The solid metal is fcc Rh.", "empty_sheet": {"cell": "W27S50", "unstrained_lattice_constant_A": 3.17, "faces_are_alike": true, "widest_straight_channel_radius_to_the_nuclei_A": 1.65, "cell_moment_muB": {"r²SCAN+rVV10": 0.0, "HSE06+rVV10": 0.0, "rev-vdW-DF2": 0.0, "RPBE": 0.0}, "highest_filled_and_lowest_empty_level_from_the_upper_vacuum_eV": {"r²SCAN+rVV10": [-5.85, -5.03], "HSE06+rVV10": [-6.12, -4.89]}, "about": "This is the lowest form that was found from starts near the plain cut. One whose atoms have hopped to other sites could be lower.", "largest_move_as_the_opening_relaxed_A": 0.28}, "free_atom_moment_muB": {"r²SCAN+rVV10": 3.0, "HSE06+rVV10": 3.0, "rev-vdW-DF2": 3.0, "RPBE": 3.0}, "energies": {"barrier_from_above_eV": {"r²SCAN+rVV10": 2.06, "HSE06+rVV10": 2.26, "rev-vdW-DF2": 2.06, "RPBE": 2.52}, "binding_energy_eV": {"r²SCAN+rVV10": 4.87, "HSE06+rVV10": 4.65, "rev-vdW-DF2": 5.13, "RPBE": 4.07}, "top_over_the_free_atom_eV": {"r²SCAN+rVV10": -2.8, "HSE06+rVV10": -2.39, "rev-vdW-DF2": -3.07, "RPBE": -1.56}, "deepest_minimum_over_the_solid_metal_eV": {"r²SCAN+rVV10": 0.92}, "top_over_the_solid_metal_eV": {"r²SCAN+rVV10": 2.99}, "deepest_minimum_over_an_adatom_on_the_perfect_sheet_eV": {"r²SCAN+rVV10": -2.19, "HSE06+rVV10": -2.26, "rev-vdW-DF2": -2.14, "RPBE": -2.03}, "top_over_an_adatom_on_the_perfect_sheet_eV": {"r²SCAN+rVV10": -0.13, "HSE06+rVV10": 0.0, "rev-vdW-DF2": -0.08, "RPBE": 0.49}}, "agreement": {"barrier_from_above": "The 4 functionals span 0.46 eV (22% of r²SCAN+rVV10's value), and agree on the sign.", "binding_energy": "The 4 functionals span 1.06 eV (22% of r²SCAN+rVV10's value), and agree on the sign.", "top_over_the_free_atom": "The 4 functionals span 1.51 eV (54% of r²SCAN+rVV10's value), and agree on the sign."}, "rates": {"about": "log₁₀ of the passages a second of an atom at the upper landing, by Arrhenius's law with an assumed, and not calculated, attempt frequency of 10¹³ per second. It leaves out getting away on the far side, and the atom's leaving by easier ways.", "at_100_C": {"r²SCAN+rVV10": -14.8, "HSE06+rVV10": -17.5, "rev-vdW-DF2": -14.8, "RPBE": -21.0, "spread_in_decades": 6.2}, "at_400_C": {"r²SCAN+rVV10": -2.4, "HSE06+rVV10": -3.9, "rev-vdW-DF2": -2.4, "RPBE": -5.9, "spread_in_decades": 3.4}}, "landing_from_above": {"height_A": 1.92, "nearest_neighbours_A": {"W": [2.49, 2.61, 2.67]}, "guest_hirshfeld_moment_muB": 0.76, "guest_bader_charge_e": -0.15, "largest_move_of_a_sheet_atom_A": 0.11, "cell_moment_muB": {"r²SCAN+rVV10": 1.0, "HSE06+rVV10": 1.0, "rev-vdW-DF2": 1.0, "RPBE": 1.0}, "highest_filled_and_lowest_empty_level_from_the_upper_vacuum_eV": {"r²SCAN+rVV10": [-5.45, -4.92], "HSE06+rVV10": [-5.85, -4.61]}}, "top_of_the_path": {"height_A": -0.22, "nearest_neighbours_A": {"W": [2.3, 2.31, 2.32]}, "guest_hirshfeld_moment_muB": 0.08, "guest_bader_charge_e": -0.68, "sheet_bonds_opened": ["W–W from 2.84 to 3.99 Å", "W–W from 2.80 to 3.42 Å"], "largest_move_of_a_sheet_atom_A": 1.01, "cell_moment_muB": {"r²SCAN+rVV10": 1.0, "HSE06+rVV10": 1.0, "rev-vdW-DF2": 1.0, "RPBE": 1.0}, "highest_filled_and_lowest_empty_level_from_the_upper_vacuum_eV": {"r²SCAN+rVV10": [-5.7, -5.34], "HSE06+rVV10": [-5.95, -5.22]}, "energy_of_bending_the_sheet_alone_eV": 3.63}, "path": {"about": "From above to below, in r²SCAN+rVV10, without the finer mesh. Energies count from the landing from above, and the images' include the smearing's entropy.", "steps": [{"minimum_eV": 0.0, "height_A": 1.92, "nearest_neighbours_A": {"W": [2.49, 2.61, 2.67]}}, {"hop": "climbed", "top_eV": 1.98, "images_height_A": [1.92, 1.59, 1.04, 0.62, -0.22, -0.82, -1.44, -1.92], "images_eV": [0.0, 0.53, 1.07, 1.07, 1.98, 1.07, 0.76, 0.0], "images_cell_moment_muB": [1.0, 1.0, 1.0, 1.0, 1.0, 1.0, 3.0, 1.0]}, {"minimum_eV": 0.0, "height_A": -1.92, "nearest_neighbours_A": {"W": [2.49, 2.61, 2.67]}}], "crosses_this_far_from_the_axis_A": 1.3}, "structures": {"about": "Cartesian positions in Å, from r²SCAN+rVV10, of the guest and of 24 of the sheet's atoms about its way.", "cell": [[14.265, 8.236, 0.0], [-14.265, 8.236, 0.0], [0.0, 0.0, 17.0]], "empty": ["W 2.15 -0.56 0.00", "S 3.81 -1.35 1.55", "S 3.81 -1.35 -1.55", "S -3.83 1.38 1.56", "S -3.83 1.38 -1.56", "W -0.69 -0.40 0.00", "W -2.21 2.18 0.00", "S -2.34 4.01 1.55", "S -2.34 4.01 -1.55", "W 0.59 2.14 0.00", "S 2.17 1.25 1.56", "S 2.17 1.25 -1.56", "W -0.79 4.97 0.00", "S 0.74 3.97 1.55", "S 0.74 3.97 -1.55", "W 3.87 2.24 0.00", "W 2.35 4.97 0.00", "W -2.27 -3.11 0.00", "S -0.72 -4.00 1.56", "S -0.72 -4.00 -1.56", "W 0.79 -3.00 0.00", "W -3.83 -0.41 0.00", "S -2.14 -1.23 1.59", "S -2.14 -1.23 -1.59"], "landing_from_above": ["Rh -0.77 1.08 1.93", "W 2.19 -0.58 -0.01", "S 3.83 -1.36 1.55", "S 3.83 -1.36 -1.57", "S -3.87 1.39 1.57", "S -3.86 1.38 -1.56", "W -0.61 -0.48 0.00", "W -2.27 2.21 0.03", "S -2.36 4.04 1.57", "S -2.34 4.04 -1.55", "W 0.64 2.15 0.00", "S 2.20 1.24 1.56", "S 2.20 1.24 -1.56", "W -0.80 4.98 0.01", "S 0.74 3.99 1.56", "S 0.73 4.00 -1.55", "W 3.88 2.23 -0.01", "W 2.35 4.97 0.00", "W -2.28 -3.11 0.00", "S -0.71 -4.00 1.56", "S -0.72 -4.01 -1.56", "W 0.81 -3.01 -0.01", "W -3.86 -0.41 0.01", "S -2.16 -1.22 1.60", "S -2.17 -1.25 -1.57"], "top_of_the_path": ["Rh -0.83 0.96 -0.29", "W 2.18 -0.46 0.02", "S 3.79 -1.35 1.57", "S 3.78 -1.34 -1.53", "S -3.91 1.37 1.54", "S -3.95 1.43 -1.61", "W -0.40 -1.30 -0.35", "W -2.53 2.52 -0.02", "S -2.40 4.19 1.63", "S -2.40 4.22 -1.61", "W 0.89 2.46 0.01", "S 2.31 1.35 1.58", "S 2.33 1.36 -1.55", "W -0.81 5.05 0.01", "S 0.79 4.17 1.62", "S 0.81 4.17 -1.58", "W 3.95 2.31 0.03", "W 2.40 5.08 0.03", "W -2.39 -3.31 -0.06", "S -0.80 -4.17 1.58", "S -0.76 -4.21 -1.60", "W 0.79 -3.36 0.01", "W -3.80 -0.41 -0.08", "S -2.04 -1.38 1.38", "S -2.30 -1.51 -1.77"]}, "run_times": ["relaxation with r²SCAN+rVV10 in our DFT code (3 atoms): 5 s on 8 vCPUs (AMD EPYC).", "starting structures, relaxed by the learned potential PET-MAD-S 1.6 (77 atoms): 58 s on 4 vCPUs (AMD EPYC).", "r²SCAN+rVV10 relaxations in our DFT code, with searches for lower electronic states, 22 runs (77 to 78 atoms): 67 to 699 s each on 16 vCPUs (AMD EPYC).", "a search for resting places and paths, by the learned potential PET-MAD-S 1.6 (78 atoms): 1,237 s on 8 vCPUs (AMD EPYC).", "r²SCAN+rVV10 climbing elastic band in our DFT code, with a search for lower electronic states at its top (78 atoms): 1,548 s on 16 vCPUs (AMD EPYC).", "single points in our DFT code, with searches for lower electronic states, by r²SCAN+rVV10, rev-vdW-DF2, RPBE, 4 runs (1 to 78 atoms): 60 to 531 s each on 16 vCPUs (AMD EPYC).", "HSE06+rVV10 single point in our DFT code, started from r²SCAN+rVV10's, with searches for lower electronic states, 3 runs (1 to 78 atoms): 14 to 33 s each on one H200.", "HSE06+rVV10 single point in our DFT code, started from r²SCAN+rVV10's, with searches for lower electronic states (78 atoms): 38 s on one H100.", "single points in our DFT code, with searches for lower electronic states, by r²SCAN+rVV10 (77 atoms): 467 s on 16 vCPUs (AMD EPYC).", "r²SCAN+rVV10 relaxation of the solid metal in our DFT code (1 atoms): 10 s on 8 vCPUs (AMD EPYC)."]}